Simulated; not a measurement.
{"formula": "KTiI3", "space_group": "P1", "property": "electric field gradients and quadrupole couplings", "method": {"name": "r²SCAN+U+rVV10 (U = 1.4 eV on Ti)", "program": "dft", "known_error": "In our tests on 74 crystals, none a known magnet or with a U, 83 quadrupole couplings lay typically 10% from the measured ones, but small ones can be far off, and in four salts with nearly degenerate d orbitals Fe's Mössbauer splittings were mostly 1.6 to 3 times too large."}, "notes": ["The gradients are for atoms at rest. Vzz is the tensor's principal value of largest size. A coupling is the size of eQVzz/h, for the isotope's tabulated quadrupole moment Q (Stone, IAEA, INDC(NDS)-0833, 2021). A site's number counts its element's sites in the structure's order.", "Spin–orbit coupling is left out, which can move the gradients at and beside I. In our tests it moved some heavy elements' by next to nothing, and Bi's in Bi₂Se₃ by over half.", "The gradients are those of the magnetic state, whose order, uneven filling of the orbitals or slight distortion can give a site a gradient or an asymmetry that the structure's symmetry forbids. Where it makes a site's atoms differ, the largest is given. An NQR line leaves out the hyperfine field of that order, which would split it.", "The remaining notes are on the crystal's structure and ground state.", "In our tests on five chlorides and bromides, the gap in r²SCAN with a U was up to 1.5 eV too narrow.", "r²SCAN+U+rVV10 can choose the wrong magnetic order, or give one to a crystal that really has none.", "With a U, an order of the d orbitals can distort a crystal far more than it really does."], "caution": "Some of these results are doubtful; see the notes after them.", "structure": {"cell": {"a": 7.064, "b": 13.672, "c": 13.722, "alpha": 60.25, "beta": 89.96, "gamma": 89.97}, "sites": [["K", "1a", 0, 0, 0], ["K", "1a", 0.0004, 0.3037, 0.3242], ["K", "1a", 0.0003, 0.6772, 0.6267], ["K", "1a", 0.4989, 0.9858, 0.6346], ["K", "1a", 0.5, 0.684, 0.3081], ["K", "1a", 0.501, 0.3086, 0.0072], ["Ti", "1a", 0.0822, 0.3268, 0.6508], ["Ti", "1a", 0.0937, 0.6591, 0.9834], ["Ti", "1a", 0.3128, 0.9935, 0.3166], ["Ti", "1a", 0.5852, 0.6593, 0.9826], ["Ti", "1a", 0.5922, 0.3272, 0.65], ["Ti", "1a", 0.8126, 0.9933, 0.3172], ["I", "1a", 0.0637, 0.1633, 0.1446], ["I", "1a", 0.0636, 0.8186, 0.3225], ["I", "1a", 0.0636, 0.9979, 0.4863], ["I", "1a", 0.3361, 0.5189, 0.5811], ["I", "1a", 0.3367, 0.2007, 0.8408], ["I", "1a", 0.3367, 0.2596, 0.5257], ["I", "1a", 0.3373, 0.5926, 0.8526], ["I", "1a", 0.3393, 0.8562, 0.9171], ["I", "1a", 0.3401, 0.5278, 0.1788], ["I", "1a", 0.5635, 0.8234, 0.489], ["I", "1a", 0.5636, 0.1682, 0.3112], ["I", "1a", 0.5641, 0.9889, 0.1473], ["I", "1a", 0.8362, 0.1294, 0.7183], ["I", "1a", 0.8359, 0.394, 0.7809], ["I", "1a", 0.8374, 0.4592, 0.4545], ["I", "1a", 0.8374, 0.4675, 0.0509], ["I", "1a", 0.8376, 0.7855, 0.7925], ["I", "1a", 0.8393, 0.7261, 0.1085]], "relaxed_in": "r²SCAN+U+rVV10 (U = 1.4 eV on Ti)", "starting_structure": "a calculated one from the Materials Project"}, "values": {"sites": {"K1": {"Vzz_1e21_V_per_m2": -0.96, "asymmetry": 0.84, "isotope": "39K", "quadrupole_coupling_size_MHz": 1.41, "highest_NQR_line_MHz": 0.782}, "K2": {"Vzz_1e21_V_per_m2": 0.91, "asymmetry": 0.99, "isotope": "39K", "quadrupole_coupling_size_MHz": 1.33, "highest_NQR_line_MHz": 0.767}, "K3": {"Vzz_1e21_V_per_m2": 0.86, "asymmetry": 0.96, "isotope": "39K", "quadrupole_coupling_size_MHz": 1.25, "highest_NQR_line_MHz": 0.715}, "K4": {"Vzz_1e21_V_per_m2": -0.96, "asymmetry": 0.88, "isotope": "39K", "quadrupole_coupling_size_MHz": 1.4, "highest_NQR_line_MHz": 0.784}, "K5": {"Vzz_1e21_V_per_m2": 0.91, "asymmetry": 0.87, "isotope": "39K", "quadrupole_coupling_size_MHz": 1.32, "highest_NQR_line_MHz": 0.742}, "K6": {"Vzz_1e21_V_per_m2": 0.86, "asymmetry": 0.92, "isotope": "39K", "quadrupole_coupling_size_MHz": 1.25, "highest_NQR_line_MHz": 0.709}, "Ti1": {"Vzz_1e21_V_per_m2": 4.27, "asymmetry": 0.6, "isotope": "49Ti", "quadrupole_coupling_size_MHz": 25.5, "highest_NQR_line_MHz": 5.26}, "Ti2": {"Vzz_1e21_V_per_m2": 3.4, "asymmetry": 0.28, "isotope": "49Ti", "quadrupole_coupling_size_MHz": 20.3, "highest_NQR_line_MHz": 4.31}, "Ti3": {"Vzz_1e21_V_per_m2": 4.23, "asymmetry": 0.61, "isotope": "49Ti", "quadrupole_coupling_size_MHz": 25.3, "highest_NQR_line_MHz": 5.2}, "Ti4": {"Vzz_1e21_V_per_m2": 4.26, "asymmetry": 0.67, "isotope": "49Ti", "quadrupole_coupling_size_MHz": 25.5, "highest_NQR_line_MHz": 5.2}, "Ti5": {"Vzz_1e21_V_per_m2": 4.27, "asymmetry": 0.6, "isotope": "49Ti", "quadrupole_coupling_size_MHz": 25.5, "highest_NQR_line_MHz": 5.26}, "Ti6": {"Vzz_1e21_V_per_m2": 4.24, "asymmetry": 0.61, "isotope": "49Ti", "quadrupole_coupling_size_MHz": 25.3, "highest_NQR_line_MHz": 5.21}, "I1": {"Vzz_1e21_V_per_m2": -12.1, "asymmetry": 0.63, "Vzz_axis": "at 86° to its shortest bond (to Ti)", "isotope": "127I", "quadrupole_coupling_size_MHz": 201, "highest_NQR_line_MHz": 56.5}, "I2": {"Vzz_1e21_V_per_m2": -12.2, "asymmetry": 0.6, "Vzz_axis": "at 85° to its shortest bond (to Ti)", "isotope": "127I", "quadrupole_coupling_size_MHz": 204, "highest_NQR_line_MHz": 57.5}, "I3": {"Vzz_1e21_V_per_m2": -16.5, "asymmetry": 0.47, "Vzz_axis": "at 87° to its shortest bond (to Ti)", "isotope": "127I", "quadrupole_coupling_size_MHz": 274, "highest_NQR_line_MHz": 78.9}, "I4": {"Vzz_1e21_V_per_m2": -15.7, "asymmetry": 0.45, "Vzz_axis": "at 82° to its shortest bond (to Ti)", "isotope": "127I", "quadrupole_coupling_size_MHz": 260, "highest_NQR_line_MHz": 75.4}, "I5": {"Vzz_1e21_V_per_m2": -15.3, "asymmetry": 0.46, "Vzz_axis": "at 83° to its shortest bond (to Ti)", "isotope": "127I", "quadrupole_coupling_size_MHz": 255, "highest_NQR_line_MHz": 73.7}, "I6": {"Vzz_1e21_V_per_m2": -19.2, "asymmetry": 0.37, "Vzz_axis": "at 84° to its shortest bond (to Ti)", "isotope": "127I", "quadrupole_coupling_size_MHz": 319, "highest_NQR_line_MHz": 93.3}, "I7": {"Vzz_1e21_V_per_m2": -16.2, "asymmetry": 0.81, "Vzz_axis": "at 83° to its shortest bond (to Ti)", "isotope": "127I", "quadrupole_coupling_size_MHz": 270, "highest_NQR_line_MHz": 73.6}, "I8": {"Vzz_1e21_V_per_m2": -14.3, "asymmetry": 0.95, "Vzz_axis": "at 80° to its shortest bond (to Ti)", "isotope": "127I", "quadrupole_coupling_size_MHz": 238, "highest_NQR_line_MHz": 63.6}, "I9": {"Vzz_1e21_V_per_m2": 14.0, "asymmetry": 1.0, "isotope": "127I", "quadrupole_coupling_size_MHz": 233, "highest_NQR_line_MHz": 61.7}, "I10": {"Vzz_1e21_V_per_m2": -12.1, "asymmetry": 0.63, "Vzz_axis": "at 86° to its shortest bond (to Ti)", "isotope": "127I", "quadrupole_coupling_size_MHz": 202, "highest_NQR_line_MHz": 56.8}, "I11": {"Vzz_1e21_V_per_m2": -12.3, "asymmetry": 0.6, "Vzz_axis": "at 85° to its shortest bond (to Ti)", "isotope": "127I", "quadrupole_coupling_size_MHz": 205, "highest_NQR_line_MHz": 58.0}, "I12": {"Vzz_1e21_V_per_m2": -16.5, "asymmetry": 0.47, "Vzz_axis": "at 87° to its shortest bond (to Ti)", "isotope": "127I", "quadrupole_coupling_size_MHz": 274, "highest_NQR_line_MHz": 79.1}, "I13": {"Vzz_1e21_V_per_m2": 12.6, "asymmetry": 0.93, "Vzz_axis": "at 41° to its shortest bond (to Ti)", "isotope": "127I", "quadrupole_coupling_size_MHz": 209, "highest_NQR_line_MHz": 55.8}, "I14": {"Vzz_1e21_V_per_m2": -15.9, "asymmetry": 0.82, "Vzz_axis": "at 83° to its shortest bond (to Ti)", "isotope": "127I", "quadrupole_coupling_size_MHz": 265, "highest_NQR_line_MHz": 72.1}, "I15": {"Vzz_1e21_V_per_m2": 12.6, "asymmetry": 0.9, "Vzz_axis": "at 41° to its shortest bond (to Ti)", "isotope": "127I", "quadrupole_coupling_size_MHz": 210, "highest_NQR_line_MHz": 56.4}, "I16": {"Vzz_1e21_V_per_m2": -17.5, "asymmetry": 0.41, "Vzz_axis": "at 84° to its shortest bond (to Ti)", "isotope": "127I", "quadrupole_coupling_size_MHz": 292, "highest_NQR_line_MHz": 84.8}, "I17": {"Vzz_1e21_V_per_m2": -17.6, "asymmetry": 0.4, "Vzz_axis": "at 84° to its shortest bond (to Ti)", "isotope": "127I", "quadrupole_coupling_size_MHz": 292, "highest_NQR_line_MHz": 85.2}, "I18": {"Vzz_1e21_V_per_m2": -19.6, "asymmetry": 0.35, "Vzz_axis": "at 87° to its shortest bond (to Ti)", "isotope": "127I", "quadrupole_coupling_size_MHz": 325, "highest_NQR_line_MHz": 95.4}}}, "ground_state": {"method": "r²SCAN+U+rVV10", "program": "dft", "energy_above_hull_meV_per_atom": 26, "magnetic_order": "ferrimagnetic"}, "notes_on_the_results": {"notes": ["By Löwdin's projections, I17's p orbital along the axis of Vzz holds 1.93 electrons, and the two across it 1.81 each on average; I18's p orbital along the axis of Vzz holds 1.94 electrons, and the two across it 1.81 each on average; I6's p orbital along the axis of Vzz holds 1.94 electrons, and the two across it 1.81 each on average. These counts move charge from anions to cations, so they compare only between sites with like neighbours, and to about 0.03 electron. In our tests an imbalance of under 0.2 electron followed the gradient poorly.", "Where the asymmetry is near 1, Vzz's sign and axis say little.", "The remaining notes are on the crystal's structure and ground state.", "The crystal's structure is within 0.1 Å of space group P2_1.", "The crystal's relaxation began in space group P6_3 with 30 atoms in the primitive cell, and didn't keep that symmetry.", "The electrons with a U may settle in several states, and this is the lowest that a search found in this cell."]}, "run_times": {"this_property": ["r²SCAN+U+rVV10 single point with electric field gradients (30 atoms, 48 k-points, spin-polarised): 13 min on 16 vCPUs (Intel Xeon).", "r²SCAN+U+rVV10 single point (30 atoms, 48 k-points, spin-polarised): 15 min on 16 vCPUs (Intel Xeon).", "Together these used 7.4 vCPU-hours."]}}